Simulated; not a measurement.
{"formula": "K4Ti2(PO4)F9", "space_group": "P2_1/c", "property": "Bader charges", "method": {"name": "r²SCAN, with Bader's analysis of the density", "program": "our DFT code", "known_error": "In our tests on over 100 crystals, our DFT code's and VASP's mean charges of an element differed by 0.01 e in the median, and by about 0.3 e at most, in perchlorates, where our DFT code's match a calculation with all the electrons."}, "notes": ["Sites are numbered by element in the order of the structure's list, and are given only where an element's atoms differ by 0.05 e or more.", "A Bader charge is not an oxidation state: in a salt it's usually smaller, and in an alloy it also counts how the atoms share the space.", "Our own script averages the atoms' charges, and gives any maximum of the density on a bond between two like atoms of a non-metal or metalloid to those atoms.", "The remaining notes are on the crystal's structure and ground state.", "In a wide-gap oxide of Ti, V, Nb, Ta, Mo or W, the gap in r²SCAN is typically 0 to 15% below the measured edge of absorption, by our tests."], "values": {"mean_charges_e": {"K": 0.91, "Ti": 2.51, "P": 3.88, "O": -1.49, "F": -0.73}, "charges_of_unlike_sites_e": {"O1": -1.48, "O2": -1.47, "O3": -1.56, "O4": -1.46}, "mean_basin_volumes_Å3": {"K": 19.5, "Ti": 6.5, "P": 2.8, "O": 16.6, "F": 15.7}}, "structure": {"cell": {"a": 5.808, "b": 10.949, "c": 20.094, "beta": 105.89}, "sites": [["K", "4e", 0.1237, 0.2417, 0.1376], ["K", "4e", 0.3404, 0.0456, 0.8302], ["K", "4e", 0.3589, 0.0419, 0.3499], ["K", "4e", 0.4589, 0.7256, 0.4854], ["Ti", "2a", 0, 0, 0], ["Ti", "2c", 0, 0, 0.5], ["Ti", "4e", 0.2845, 0.7466, 0.7559], ["P", "4e", 0.0432, 0.7473, 0.0927], ["O", "4e", 0.0682, 0.6656, 0.5338], ["O", "4e", 0.1201, 0.6195, 0.073], ["O", "4e", 0.2031, 0.2501, 0.3976], ["O", "4e", 0.2392, 0.7139, 0.6591], ["F", "4e", 0.0575, 0.632, 0.7655], ["F", "4e", 0.0575, 0.6303, 0.241], ["F", "4e", 0.1506, 0.5372, 0.4312], ["F", "4e", 0.175, 0.5773, 0.9454], ["F", "4e", 0.2603, 0.1004, 0.5424], ["F", "4e", 0.2916, 0.0529, 0.0601], ["F", "4e", 0.3407, 0.7242, 0.3525], ["F", "4e", 0.4736, 0.127, 0.7211], ["F", "4e", 0.4735, 0.1373, 0.2404]], "relaxed_in": "r²SCAN", "starting_structure": "a measured one from the Crystallography Open Database"}, "ground_state": {"method": "r²SCAN", "program": "our DFT code", "energy_above_hull_meV_per_atom": 0, "magnetic_order": "none"}, "run_times": {"this_property": ["Our DFT code, r²SCAN single point with Bader charges (80 atoms, 36 k-points): 2.7 min on 16 vCPUs (Intel Xeon)."]}}